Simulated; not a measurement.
{"formula": "BeO", "crystal": "BeO", "space_group": "P6_3mc", "property": "how much a point defect lowers the lattice thermal conductivity", "of": {"defect": "a vacancy on Be's site", "site": "2b (0.3333, 0.6667, 0.0001)", "charge": -2, "unpaired_electrons": 0, "masses_amu": {"Be": 9.0}, "1e20_per_cm3_as_percent_of_the_atoms": 0.069}, "series": ["Defects on Be's site in BeO, at a charge of −2, as scatterers of heat", "A vacancy on Be's site in BeO, at each charge, as a scatterer of heat", "A vacancy on Be's site in different crystals, at a charge of −2, as a scatterer of heat"], "method": {"programs": "VASP 6.6.1 for the forces, phono3py 4.13 for three-phonon scattering and the Boltzmann equation, FourPhonon 1.3 for four-phonon scattering, and our own scripts for the sum over the three lowest branches, isotope scattering (by Tamura's formula), relaxations, force constants and T-matrix", "steps": ["The defect was relaxed in r²SCAN from only 3 starting structures, which ended within 0.01 eV of each other, and the lowest was kept, so a lower structure may have been missed. Its charge and spin were chosen to give a closed shell, and we haven't checked that this charge is the stable one at any Fermi level.", "It was relaxed in r²SCAN in supercells of 72 and 192 sites, and from r²SCAN's structure in HSE06 and in PBEsol in 72, each at that method's own lattice constants, in a uniform background charge. Since one k-point can distort a defect in the small supercell, r²SCAN relaxed it there with 3 symmetric ones, and the force that one alone then leaves was taken out of the other two methods' relaxations. Its distances and stretching constants are given for the large supercell in r²SCAN, and for the small one in the other two.", "In each of those, force constants were calculated for the first neighbours of the vacant site, and for any far-moved or spin-bearing atoms and their neighbours, by moves of ±0.02 Å, with symmetry used for equivalent atoms. In r²SCAN's small supercell that was done for the nearest 17 atoms, out to about the second neighbours, and every method takes the outer ones' part from there. HSE06 and PBEsol take the change from the small supercell to the large one from r²SCAN. Further out, to about 7 Å, the change in the force constants comes from the defect's strain and the pure crystal's third-order constants.", "Each phonon's rate of scattering is the T-matrix's, which holds to all orders for one defect in an endless crystal (after Mingo and others, 2010). It's averaged over the defect's orientations, multiplied by the concentration, and added to the phonon's other rates. A rate that is given for a frequency is a weighted mean over the phonons within about 12% of it, each scaled to it as the fourth power (or within about 20% and as the square, for the pure crystal's). So near a sharp resonance it can be far from the rate at that very frequency. Mass and bonds interfere, so their separate parts don't add up to the whole. A resonance here is a frequency at which one scattering channel's phase shift rises through an odd multiple of π/2, where that channel scatters as strongly as it can. It may be sharp or very broad, and is counted only if the shift goes on by at least 0.1π before it falls back. The shifts are found with the crystal's spectrum smoothed over about 0.2% of its highest frequency, so a resonance that needs a sharper feature of that spectrum, such as a flat band's edge, isn't counted. In 200 tests on coarser grids of frequencies and wavevectors, 96% gave the same result within 3%. In the others the lowest resonance moved by up to 60%, or was found on only one grid.", "The pure crystal was relaxed in each method, at 0 K and with no thermal expansion. HSE06's was relaxed in r²SCAN with the hybrid's change in the forces and stress added, as found in a supercell of 72 atoms.", "Its harmonic force constants come from moving each atom by ±0.02 Å, in r²SCAN in a supercell of 192 atoms. HSE06's and PBEsol's are those, plus the method's own difference from r²SCAN in 72 atoms. Each supercell has one k-point, away from Γ, and a cutoff of 420 eV. The dipoles' long-range part has VASP's Born charges in PBEsol, and the electronic permittivity in r²SCAN from our DFT code. It's multiplied by 0.97 in HSE06 and 0.87 in PBEsol, as fitted to their distant force constants.", "Its third- and fourth-order constants were fitted to the forces in small, randomly shaken supercells, in r²SCAN and in PBEsol. HSE06 has no fit of its own. It takes r²SCAN's, with the third order multiplied by 1.06, the ratio of the two methods' cubic forces in one shaken supercell.", "The conductivity is the lattice's alone, with three-phonon, four-phonon and natural isotope scattering, and is a mean over directions unless one is named. Relaxation times were summed over a mesh of 10,625 wavevectors, except in the three lowest branches, which our own script summed over 6,000 distinct ones that crowd towards Γ. There the three- and four-phonon rates are interpolated, with the three-phonon ones near Γ calculated on meshes two and four times as fine. For longer waves than were calculated, both are taken to fall as the square of the frequency. What the full solution of the Boltzmann equation adds to the relaxation times' result was taken from a mesh of 2,025 wavevectors, and the tunnelling between branches was added."], "known_error": "This method missed our pass mark against measurements at 300 K. For 11 impurities that give few free carriers, r²SCAN's added thermal resistivity is typically off by a factor of 1.6, either way, where the mark was 1.5. The worst three are off by 2.5 to 3, and the conductivity itself typically by 22%. Of 21 pairs of their samples that differ clearly, 15 are in the right order. A twelfth impurity gave no result. No oxide is in that check. It's much worse for dopants that give free carriers. For five in Si, 3C-SiC and GaN, the measured added resistivity is typically four times r²SCAN's, and can be far more, probably because the carriers' own scattering is left out. So these values aren't those of a crystal with that many free carriers. The change in the force constants is cut off beyond the nearest atoms, in every method alike. Against r²SCAN's own forces for a frozen sound wave, on ten dopants, that put the bonds' part of the scattering off by about 10% in the middle of the acoustic band, and by a typical factor of 1.5 (2.7 at worst) at the lowest frequencies tested, either way. Against published calculations of 12 defects, r²SCAN's added resistivity is within 40% for nine. For three shallow dopants it's about two to four times smaller than theirs, which we haven't explained."}, "results": {"r²SCAN": {"mean_conductivity_at_300_K_without_free_carriers_W_per_m_K": {"pure": 348, "1e17 per cm³": 348, "1e18 per cm³": 343, "1e19 per cm³": 307, "1e20 per cm³": 172, "1e21 per cm³": 59.4}, "defects_per_cm3_that_lower_it_by": {"a tenth": 8.2e+18, "half": 9.7e+19}, "with_1e20_defects_per_cm3": {"fall_at_300_K_percent": 51, "added_thermal_resistivity_at_300_K_m_K_per_kW": 2.9, "other_conductivities_W_per_m_K": {"across c, at 300 K": {"pure": 346, "with_defects": 171}, "along c, at 300 K": {"pure": 353, "with_defects": 174}, "at 200 K": {"pure": 692, "with_defects": 262}, "at 400 K": {"pure": 228, "with_defects": 135}, "at 600 K": {"pure": 131, "with_defects": 94.1}, "with boundaries that limit free paths to 20 nm, at 300 K": {"pure": 55.0, "with_defects": 41.6}, "with boundaries that limit free paths to 100 nm, at 300 K": {"pure": 155, "with_defects": 86.7}, "with boundaries that limit free paths to 1000 nm, at 300 K": {"pure": 291, "with_defects": 139}}, "below_which_half_of_the_heat_is_carried_by_relaxation_times_at_300_K": {"frequency_THz": {"pure": 11}, "free_path_nm": {"pure": 87}}, "mean_scattering_rates_of_phonons_at_300_K_per_ns": {"3 THz": {"by_the_defects": 0.92, "in_the_pure_crystal": 11}, "4 THz": {"by_the_defects": 3.1, "in_the_pure_crystal": 22}, "6 THz": {"by_the_defects": 19, "in_the_pure_crystal": 56}, "8 THz": {"by_the_defects": 85, "in_the_pure_crystal": 85}, "12 THz": {"by_the_defects": 120, "in_the_pure_crystal": 73}, "16 THz": {"by_the_defects": 140, "in_the_pure_crystal": 89}}}, "lowest_resonance": {"frequency_THz": 9.8}, "the_neighbours_of_the_empty_site": [{"to": "3 O", "distance_Å": 1.82}, {"to": "1 O", "distance_Å": 1.84}], "Be's_neighbours_in_the_pure_crystal": [{"to": "3 O", "distance_Å": 1.64, "stretching_constant_eV_per_Å2": 5.0}, {"to": "1 O", "distance_Å": 1.65, "stretching_constant_eV_per_Å2": 4.6}]}, "HSE06": {"mean_conductivity_at_300_K_without_free_carriers_W_per_m_K": {"pure": 377, "1e17 per cm³": 377, "1e18 per cm³": 372, "1e19 per cm³": 333, "1e20 per cm³": 187, "1e21 per cm³": 64.4}, "defects_per_cm3_that_lower_it_by": {"a tenth": 8.3e+18, "half": 9.8e+19}, "with_1e20_defects_per_cm3": {"fall_at_300_K_percent": 50, "added_thermal_resistivity_at_300_K_m_K_per_kW": 2.7, "other_conductivities_W_per_m_K": {"across c, at 300 K": {"pure": 374, "with_defects": 185}, "along c, at 300 K": {"pure": 385, "with_defects": 191}, "at 200 K": {"pure": 749, "with_defects": 284}, "at 400 K": {"pure": 249, "with_defects": 147}, "at 600 K": {"pure": 146, "with_defects": 104}, "with boundaries that limit free paths to 20 nm, at 300 K": {"pure": 56.8, "with_defects": 43.4}, "with boundaries that limit free paths to 100 nm, at 300 K": {"pure": 162, "with_defects": 92.2}, "with boundaries that limit free paths to 1000 nm, at 300 K": {"pure": 312, "with_defects": 149}}, "below_which_half_of_the_heat_is_carried_by_relaxation_times_at_300_K": {"frequency_THz": {"pure": 11}, "free_path_nm": {"pure": 92}}, "mean_scattering_rates_of_phonons_at_300_K_per_ns": {"3 THz": {"by_the_defects": 0.89, "in_the_pure_crystal": 12}, "4 THz": {"by_the_defects": 3.0, "in_the_pure_crystal": 22}, "6 THz": {"by_the_defects": 18, "in_the_pure_crystal": 51}, "8 THz": {"by_the_defects": 83, "in_the_pure_crystal": 75}, "12 THz": {"by_the_defects": 120, "in_the_pure_crystal": 73}, "16 THz": {"by_the_defects": 110, "in_the_pure_crystal": 85}}}, "lowest_resonance": {"frequency_THz": 9.8}, "the_neighbours_of_the_empty_site": [{"to": "3 O", "distance_Å": 1.79}, {"to": "1 O", "distance_Å": 1.83}], "Be's_neighbours_in_the_pure_crystal": [{"to": "3 O", "distance_Å": 1.64, "stretching_constant_eV_per_Å2": 5.5}, {"to": "1 O", "distance_Å": 1.65, "stretching_constant_eV_per_Å2": 5.1}]}, "PBEsol": {"mean_conductivity_at_300_K_without_free_carriers_W_per_m_K": {"pure": 366, "1e17 per cm³": 366, "1e18 per cm³": 362, "1e19 per cm³": 325, "1e20 per cm³": 185, "1e21 per cm³": 63.9}, "defects_per_cm3_that_lower_it_by": {"a tenth": 8.6e+18, "half": 1e+20}, "with_1e20_defects_per_cm3": {"fall_at_300_K_percent": 50, "added_thermal_resistivity_at_300_K_m_K_per_kW": 2.7, "other_conductivities_W_per_m_K": {"across c, at 300 K": {"pure": 362, "with_defects": 182}, "along c, at 300 K": {"pure": 376, "with_defects": 190}, "at 200 K": {"pure": 738, "with_defects": 281}, "at 400 K": {"pure": 241, "with_defects": 144}, "at 600 K": {"pure": 140, "with_defects": 101}, "with boundaries that limit free paths to 20 nm, at 300 K": {"pure": 55.7, "with_defects": 42.6}, "with boundaries that limit free paths to 100 nm, at 300 K": {"pure": 158, "with_defects": 89.9}, "with boundaries that limit free paths to 1000 nm, at 300 K": {"pure": 301, "with_defects": 145}}, "below_which_half_of_the_heat_is_carried_by_relaxation_times_at_300_K": {"frequency_THz": {"pure": 10}, "free_path_nm": {"pure": 91}}, "mean_scattering_rates_of_phonons_at_300_K_per_ns": {"3 THz": {"by_the_defects": 1.1, "in_the_pure_crystal": 12}, "4 THz": {"by_the_defects": 3.5, "in_the_pure_crystal": 22}, "6 THz": {"by_the_defects": 22, "in_the_pure_crystal": 49}, "8 THz": {"by_the_defects": 110, "in_the_pure_crystal": 70}, "12 THz": {"by_the_defects": 110, "in_the_pure_crystal": 74}, "16 THz": {"by_the_defects": 120, "in_the_pure_crystal": 94}}}, "lowest_resonance": {"frequency_THz": 9.2}, "the_neighbours_of_the_empty_site": [{"to": "3 O", "distance_Å": 1.79}, {"to": "1 O", "distance_Å": 1.83}], "Be's_neighbours_in_the_pure_crystal": [{"to": "3 O", "distance_Å": 1.65, "stretching_constant_eV_per_Å2": 5.6}, {"to": "1 O", "distance_Å": 1.65, "stretching_constant_eV_per_Å2": 5.1}]}}, "agreement": "At 300 K, 1e20 of these defects per cm³ lower the mean conductivity by 51% in r²SCAN, 50% in HSE06 and 50% in PBEsol. So the methods agree closely on the added resistivity, whose largest value is 1.10 times the smallest. The lowest resonance is at 9.8 THz in r²SCAN, 9.8 THz in HSE06 and 9.2 THz in PBEsol.", "structure": {"host": {"cell_in_Å": {"r²SCAN": {"a": 2.693, "c": 4.374}, "HSE06": {"a": 2.684, "c": 4.36}, "PBEsol": {"a": 2.694, "c": 4.376}}, "sites_in_r²SCAN": [["Be", "2b", 0.3333, 0.6667, 0.0001], ["O", "2b", 0.3333, 0.6667, 0.3779]], "starting_structure": "a measured one from the Crystallography Open Database"}, "nearby_atoms_in_r²SCAN_in_Å_from_the_empty_site_with_x_along_a_and_y_in_the_plane_of_a_and_b": [["O", 1.49, -0.86, -0.59], ["O", 0.0, 1.72, -0.59], ["O", -1.49, -0.86, -0.59], ["O", 0.0, 0.0, 1.84], ["Be", 1.34, -0.77, -2.12], ["Be", 0.0, 1.54, -2.12], ["Be", -1.34, -0.77, -2.12], ["Be", 1.31, -0.75, 2.15], ["Be", 0.0, 1.51, 2.15], ["Be", -1.31, -0.75, 2.15], ["Be", -1.31, 2.3, -0.02], ["Be", 1.34, -2.28, -0.02], ["Be", 2.65, -0.02, -0.02], ["Be", 1.31, 2.3, -0.02], ["Be", -2.65, -0.02, -0.02], ["Be", -1.34, -2.28, -0.02], ["O", 0.0, 0.0, -2.72]]}, "notes": {"on all the methods": ["These values are for this defect alone, spread at random, with no clusters or precipitates. The higher concentrations may be far more than the crystal can dissolve.", "A charged defect comes with free carriers or with other defects that balance its charge, and their own scattering is left out, as is any heat that carriers conduct. For a shallow dopant, the free carriers can scatter more than the dopant does.", "The charge's pull on the ions is included only within the supercell. In 16 tests in r²SCAN, carrying it on to 11 Å by Coulomb's law typically raised the added resistivity by about 10% (from −4 to +21%), so it's probably a little low here, unless other charges screen that pull. The rates at the lowest frequencies typically rose by half, and at most nearly threefold, while some others fell. In 56 more tests it moved the lowest resonance by over 10% in about a tenth, and at most by a factor of two.", "Spin–orbit coupling is left out.", "In r²SCAN, the added resistivity at 1e20 per cm³ changes by 1% without the finest mesh of wavevectors, by relaxation times, and by 0.32% if the second neighbours' own force constants come from the strain alone.", "The pure crystal's own force constants and scattering rates were calculated once beforehand, in 112 core-hours, which the runs below leave out.", "VASP prints its BRMIX warning once in a charged cell's first, rough run, since that starts from neutral atoms' density. That one is harmless."]}, "run_times": ["r²SCAN relaxation in VASP, 3 runs (71 atoms): 252 to 335 s each on 32 vCPUs (AMD EPYC, Intel Xeon).", "r²SCAN relaxation in VASP, 2 runs (71 to 191 atoms): 45 to 823 s each on 16 vCPUs (AMD EPYC, Intel Xeon).", "r²SCAN force constants in VASP, 2 runs (71 to 191 atoms): 940 to 1,323 s each on 16 vCPUs (AMD EPYC).", "the change in the force constants, and the supercell's stability, 4 runs: 1 to 3 s each on 4 vCPUs (AMD EPYC, Intel Xeon).", "the T-matrix, and the Boltzmann equation in phono3py, 3 runs: 210 to 282 s each on 16 vCPUs (AMD EPYC, Intel Xeon).", "the scattering's phase shifts, for any resonances, 3 runs: 70 to 97 s each on 16 vCPUs (AMD EPYC, Intel Xeon).", "HSE06 relaxation in VASP (71 atoms): 235 s on 16 vCPUs (AMD EPYC).", "HSE06 force constants in VASP (71 atoms): 628 s on 16 vCPUs (AMD EPYC).", "PBEsol relaxation in VASP (71 atoms): 66 s on 16 vCPUs (Intel Xeon).", "PBEsol force constants in VASP (71 atoms): 148 s on 16 vCPUs (Intel Xeon)."]}